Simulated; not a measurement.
{"material": "amorphous SiO₂/largely crystalline HfO₂ with an oxide layer of 75% Be and 25% In", "family": "dipole layers between amorphous silica and largely crystalline hafnia", "design": {"dopant": "In", "codopant": "Be", "share": 75}, "added_cations_1e14_per_cm2": {"Be": 5.44, "In": 1.81}, "method": "Learned potentials made this structure. NEP89 quenched the two films, and PET-MAD relaxed them, and then, with every mass set to 25 u, melted the middle of the stack at 5000 K, held it at 3200 K for 4.5 ps, cooled it to 1400 K in 9 ps and then to 100 K, and relaxed it. r²SCAN at 500 eV (PAW, Γ point, dipole correction) then relaxed it for up to 12 steps, towards 0.12 eV/Å. Atoms tagged 0 stayed where the potentials put them, and those tagged 2 moved as one body. The undoped stacks' and crystalline oxides' values were calculated beforehand in the DFT code, with the same PAW files. A threshold shift is the vacuum step of a blank, which is the same stack with a layer of HfO₂, less this stack's.", "check_against_measurements": "This method missed its check: for six elements, differences between mean shifts were 0.32 V off, where 0.25 was allowed and predicting no change gives 0.44. That supports a large change's direction, and not its size. The other quantities are unchecked. No measured shift was compared for Be. No measured shift was compared for In.", "limits": "There is no silicon channel, gate metal or fixed charge, and the layer was put at the interface by hand. The potentials have no explicit long-range electrostatics. PET-MAD's energies favour large dipoles more than r²SCAN's do, so it probably exaggerates differences between layers. The slab's free faces can set its gap. The melt's height is fixed by an assumed volume for each oxide, which the added thickness mostly repeats.", "note": "This is one small glass. Its step scatters from glass to glass by 0.6 to 1.2 V, depending on the layer, so only the mean of many is a prediction. A state's shares are as the DFT code divides it among the atoms, and another division would give other shares.", "zero_of_the_shifts": "The blank only adds HfO₂ to HfO₂, which should shift nothing, yet its vacuum step lies 0.26 ± 0.05 V from that of the stack with no layer, for an unknown cause. So the zero of these shifts is unsure by about that much, and those from the blank were mostly more negative than the measured ones.", "threshold_shift_of_all_cells_V": {"mean": 0.143, "standard_error": 0.076, "cells": 128, "mean_from_the_stack_with_no_layer": 0.407}, "r2SCAN": {"vacuum_step_hafnia_less_silica_eV": -1.228, "slab_gap_eV": 4.01, "highest_filled_state_shares": {"O": 0.94, "Si": 0.03, "Hf": 0.0, "Be": 0.03, "In": 0.0}, "lowest_empty_state_shares": {"O": 0.48, "Si": 0.01, "Hf": 0.28, "Be": 0.01, "In": 0.22}, "threshold_shift_V": -0.297, "largest_force_left_eV_per_angstrom": 0.109, "dopants": {"Be": {"effective_coordination_number": 3.13, "oxygen_bond_angstrom": 1.589, "share_of_its_oxygens_on_Si": 0.56, "share_of_its_oxygens_on_Hf": 0.44}, "In": {"effective_coordination_number": 4.5, "oxygen_bond_angstrom": 2.115, "share_of_its_oxygens_on_Si": 0.56, "share_of_its_oxygens_on_Hf": 0.56}}, "Si_O_Si_bridges": 39, "oxygens_on_one_Si": 18, "O_O_bonds": 0}, "structure_from_the_learned_potentials": {"cell_angstrom": [10.5, 10.5, 28.0], "elements": "O Si Si O O O Si O O O O Si O Si Si O Si Si O O O Si Si O O O O O O O O O Si O O O Si Si O O O Si O O O O Si O Si O Si O O O O Si O O Si Si O O Si Si O O Si O Si O O O Hf O O Hf O O Hf O O O Hf Hf Hf O O Hf O O Hf O O Hf O O O Hf O O O O O O Hf Hf O O O O O O O O O O O Hf Hf O O O O O O Hf Hf O O Hf O O Hf Hf Hf O O O O Hf O Hf Hf Hf O O Be O O O O In In O Be Be O Be O Be Be", "tags": "11011110011110101111101110110111100101000000001100000110011111001001000012212211222112212211122211111112211121121222122111212212221122222111122111111111111111111", "positions_angstrom": [[1.61, 2.664, 9.686], [1.656, 7.977, 9.444], [0.545, 3.571, 8.895], [1.942, 0.398, 14.227], [10.416, 4.634, 9.902], [8.664, 1.678, 10.017], [6.485, 5.399, 15.006], [4.433, 6.752, 5.308], [5.133, 9.379, 5.804], [6.141, 9.276, 13.847], [4.861, 5.483, 9.543], [9.996, 6.06, 10.511], [0.535, 2.041, 15.965], [8.955, 9.348, 6.945], [1.27, 7.472, 13.907], [5.259, 4.156, 5.364], [0.651, 4.84, 12.85], [7.449, 8.406, 14.175], [9.969, 5.662, 12.08], [6.112, 1.807, 10.332], [7.692, 2.934, 12.24], [8.358, 6.497, 8.198], [3.113, 10.152, 11.236], [5.18, 1.251, 12.93], [4.513, 0.143, 10.465], [4.256, 7.725, 7.746], [8.645, 6.529, 9.786], [2.97, 2.984, 15.192], [6.817, 6.023, 8.122], [0.148, 7.189, 15.012], [0.032, 4.174, 14.191], [0.88, 8.682, 12.886], [5.864, 0.346, 9.522], [9.848, 2.943, 7.921], [9.446, 10.3, 8.159], [3.65, 9.641, 12.674], [4.066, 5.213, 5.742], [2.236, 2.54, 11.196], [5.896, 3.523, 7.774], [5.955, 1.586, 5.849], [10.474, 4.151, 5.631], [6.244, 3.152, 6.228], [1.408, 8.662, 7.982], [2.59, 8.597, 5.741], [10.284, 9.016, 6.019], [8.441, 7.936, 7.518], [7.549, 2.67, 10.686], [9.652, 9.826, 10.892], [6.064, 0.06, 6.462], [7.864, 3.404, 6.042], [1.165, 8.214, 6.449], [2.559, 4.74, 5.294], [1.379, 4.453, 7.798], [7.235, 10.033, 9.708], [2.136, 0.925, 11.406], [1.242, 4.994, 6.246], [0.971, 6.608, 6.277], [2.54, 6.622, 9.338], [0.521, 0.857, 14.741], [8.848, 0.044, 9.734], [8.67, 8.642, 13.181], [7.187, 4.061, 9.9], [9.262, 3.897, 6.706], [3.867, 6.323, 8.535], [2.448, 9.047, 10.318], [5.434, 0.229, 7.962], [4.122, 8.143, 6.147], [0.417, 7.358, 10.254], [6.134, 4.733, 8.836], [9.126, 5.378, 7.348], [7.634, 10.082, 6.305], [3.843, 5.244, 7.341], [3.728, 1.925, 17.028], [5.423, 7.681, 20.889], [5.421, 10.404, 20.695], [9.661, 0.981, 17.276], [8.922, 7.68, 20.887], [7.174, 5.194, 22.65], [10.033, 8.257, 16.54], [7.056, 6.386, 19.041], [8.925, 10.404, 20.696], [0.172, 2.754, 22.7], [8.922, 3.902, 22.277], [9.131, 5.108, 18.542], [6.805, 2.327, 17.172], [3.671, 5.195, 22.65], [8.92, 2.43, 20.887], [4.532, 2.944, 13.969], [3.671, 8.003, 22.702], [7.172, 2.753, 22.706], [6.995, 7.673, 17.311], [0.535, 1.238, 18.869], [2.353, 5.671, 16.586], [8.924, 9.151, 22.279], [0.173, 8.003, 22.702], [0.173, 10.445, 22.653], [9.995, 1.355, 13.616], [1.73, 5.226, 18.563], [5.995, 5.846, 16.589], [1.714, 5.995, 13.297], [10.316, 10.21, 15.742], [7.009, 6.794, 14.359], [1.376, 8.382, 17.41], [0.171, 5.195, 22.65], [1.923, 3.901, 22.277], [1.28, 4.027, 15.823], [3.695, 5.946, 18.94], [3.596, 1.006, 19.096], [7.172, 10.444, 22.652], [3.44, 8.82, 19.042], [5.504, 0.771, 17.423], [8.924, 5.154, 20.693], [5.25, 4.77, 14.142], [1.923, 10.403, 20.695], [5.423, 5.155, 20.694], [5.423, 2.43, 20.89], [7.961, 1.132, 18.551], [5.423, 3.901, 22.277], [7.172, 6.566, 21.177], [0.202, 3.824, 19.282], [2.193, 3.232, 17.83], [0.234, 6.434, 19.113], [1.923, 2.429, 20.888], [7.944, 8.686, 15.782], [3.672, 2.754, 22.703], [3.672, 1.314, 21.178], [5.517, 5.076, 18.541], [7.173, 8.002, 22.704], [1.921, 5.154, 20.694], [1.922, 9.15, 22.278], [10.444, 4.684, 17.052], [7.044, 9.122, 18.758], [0.171, 6.565, 21.176], [5.423, 9.151, 22.279], [0.171, 1.315, 21.177], [1.922, 7.681, 20.886], [3.672, 10.445, 22.654], [4.996, 3.299, 17.959], [5.066, 8.339, 17.107], [1.966, 10.017, 18.569], [7.479, 3.925, 18.263], [7.171, 1.315, 21.179], [3.672, 6.566, 21.176], [5.09, 9.828, 18.68], [8.856, 6.795, 17.302], [3.802, 2.845, 11.57], [5.127, 10.187, 13.251], [8.324, 1.801, 15.999], [7.569, 4.219, 15.214], [1.4, 3.613, 12.092], [2.708, 0.233, 16.9], [3.179, 7.631, 16.601], [8.671, 2.85, 14.084], [2.591, 8.164, 14.622], [1.118, 2.688, 18.864], [9.831, 9.141, 12.303], [5.388, 2.292, 15.571], [2.403, 9.543, 13.727], [9.561, 9.632, 18.114], [8.346, 10.045, 19.056], [4.908, 1.705, 11.461]]}, "structure_after_r2SCAN": {"cell_angstrom": [10.5, 10.5, 28.0], "elements": "O Si Si O O O Si O O O O Si O Si Si O Si Si O O O Si Si O O O O O O O O O Si O O O Si Si O O O Si O O O O Si O Si O Si O O O O Si O O Si Si O O Si Si O O Si O Si O O O Hf O O Hf O O Hf O O O Hf Hf Hf O O Hf O O Hf O O Hf O O O Hf O O O O O O Hf Hf O O O O O O O O O O O Hf Hf O O O O O O Hf Hf O O Hf O O Hf Hf Hf O O O O Hf O Hf Hf Hf O O Be O O O O In In O Be Be O Be O Be Be", "tags": "11011110011110101111101110110111100101000000001100000110011111001001000012212211222112212211122211111112211121121222122111212212221122222111122111111111111111111", "positions_angstrom": [[1.598, 2.637, 9.647], [1.643, 7.963, 9.432], [0.545, 3.571, 8.895], [1.778, 0.351, 14.127], [10.409, 4.627, 9.897], [8.63, 1.667, 9.987], [6.315, 5.415, 14.872], [4.433, 6.752, 5.308], [5.133, 9.379, 5.804], [6.079, 9.325, 13.703], [4.862, 5.484, 9.541], [9.969, 6.055, 10.485], [0.344, 1.992, 15.844], [8.955, 9.348, 6.945], [1.165, 7.416, 13.842], [5.259, 4.156, 5.364], [0.556, 4.798, 12.787], [7.34, 8.41, 14.051], [9.893, 5.657, 12.043], [6.067, 1.804, 10.279], [7.586, 2.916, 12.186], [8.358, 6.497, 8.198], [3.083, 10.139, 11.214], [5.071, 1.266, 12.863], [4.493, 0.106, 10.449], [4.256, 7.725, 7.746], [8.616, 6.524, 9.784], [2.79, 2.972, 15.055], [6.817, 6.023, 8.122], [0.008, 7.132, 14.91], [-0.126, 4.119, 14.082], [0.794, 8.615, 12.807], [5.843, 0.323, 9.521], [9.848, 2.943, 7.921], [9.446, 10.3, 8.159], [3.574, 9.62, 12.661], [4.066, 5.213, 5.742], [2.199, 2.531, 11.154], [5.896, 3.523, 7.774], [5.955, 1.586, 5.849], [10.474, 4.151, 5.631], [6.244, 3.152, 6.228], [1.408, 8.662, 7.982], [2.59, 8.597, 5.741], [10.284, 9.016, 6.019], [8.441, 7.936, 7.518], [7.505, 2.651, 10.637], [9.64, 9.803, 10.854], [6.064, 0.06, 6.462], [7.864, 3.404, 6.042], [1.165, 8.214, 6.449], [2.559, 4.74, 5.294], [1.379, 4.453, 7.798], [7.218, 10.02, 9.703], [2.127, 0.924, 11.377], [1.242, 4.994, 6.246], [0.971, 6.608, 6.277], [2.538, 6.616, 9.331], [0.351, 0.814, 14.617], [8.828, 0.032, 9.717], [8.591, 8.585, 13.084], [7.198, 4.056, 9.872], [9.262, 3.897, 6.706], [3.867, 6.323, 8.535], [2.415, 9.037, 10.309], [5.434, 0.229, 7.962], [4.122, 8.143, 6.147], [0.394, 7.34, 10.215], [6.134, 4.733, 8.836], [9.126, 5.378, 7.348], [7.634, 10.082, 6.305], [3.843, 5.244, 7.341], [3.514, 1.908, 16.884], [5.166, 7.662, 20.722], [5.165, 10.386, 20.528], [9.443, 0.938, 17.123], [8.665, 7.662, 20.72], [6.917, 5.176, 22.483], [9.841, 8.214, 16.407], [6.81, 6.388, 18.878], [8.668, 10.385, 20.529], [-0.085, 2.735, 22.533], [8.666, 3.883, 22.11], [8.892, 5.087, 18.369], [6.588, 2.308, 17.057], [3.415, 5.177, 22.484], [8.664, 2.412, 20.72], [4.374, 2.974, 13.861], [3.415, 7.985, 22.535], [6.915, 2.734, 22.539], [6.788, 7.672, 17.154], [0.301, 1.222, 18.706], [2.154, 5.626, 16.463], [8.667, 9.132, 22.112], [-0.084, 7.984, 22.535], [-0.084, 10.427, 22.486], [9.836, 1.325, 13.494], [1.478, 5.2, 18.42], [5.776, 5.846, 16.436], [1.632, 5.928, 13.262], [10.132, 10.167, 15.606], [6.837, 6.824, 14.255], [1.166, 8.346, 17.287], [-0.086, 5.177, 22.484], [1.666, 3.882, 22.11], [1.099, 3.986, 15.711], [3.453, 5.959, 18.78], [3.348, 0.985, 18.941], [6.915, 10.425, 22.486], [3.208, 8.802, 18.885], [5.275, 0.77, 17.293], [8.667, 5.136, 20.526], [5.086, 4.793, 13.998], [1.666, 10.385, 20.529], [5.166, 5.136, 20.527], [5.166, 2.411, 20.723], [7.738, 1.101, 18.401], [5.166, 3.883, 22.11], [6.915, 6.547, 21.01], [-0.046, 3.797, 19.142], [1.956, 3.204, 17.693], [-0.019, 6.417, 18.943], [1.666, 2.411, 20.721], [7.791, 8.707, 15.662], [3.416, 2.735, 22.536], [3.415, 1.296, 21.012], [5.281, 5.068, 18.378], [6.916, 7.984, 22.537], [1.665, 5.136, 20.527], [1.666, 9.132, 22.111], [10.224, 4.646, 16.908], [6.82, 9.117, 18.604], [-0.085, 6.546, 21.009], [5.166, 9.133, 22.112], [-0.086, 1.296, 21.01], [1.665, 7.663, 20.719], [3.416, 10.426, 22.487], [4.754, 3.291, 17.816], [4.87, 8.332, 16.962], [1.731, 9.999, 18.411], [7.221, 3.92, 18.141], [6.915, 1.297, 21.012], [3.415, 6.547, 21.009], [4.861, 9.807, 18.522], [8.624, 6.758, 17.129], [3.761, 2.873, 11.467], [5.027, 10.218, 13.182], [8.114, 1.803, 15.876], [7.413, 4.256, 15.082], [1.342, 3.579, 12.053], [2.537, 0.183, 16.756], [2.989, 7.571, 16.558], [8.526, 2.834, 14.015], [2.466, 8.122, 14.566], [0.867, 2.669, 18.708], [9.776, 9.088, 12.241], [5.212, 2.304, 15.449], [2.285, 9.497, 13.671], [9.345, 9.596, 17.982], [8.115, 10.027, 18.907], [4.861, 1.73, 11.404]]}, "run_times": ["melt and quench of 2 cells with the learned potential PET-MAD, 64 runs (161 atoms): 4,097 to 6,039 s each on 4 vCPUs (AMD EPYC).", "r²SCAN relaxation, 128 runs (161 atoms): 120 to 942 s each on 16 vCPUs (AMD EPYC, Intel Xeon).", "HSE06 single point, 4 runs (161 atoms): 430 to 622 s each on 16 vCPUs (AMD EPYC)."]}